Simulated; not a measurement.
{"formula": "CaLa2Co", "space_group": "R3m", "property": "a calculation that gave no result", "of": {"calculation": "the spins' linear response", "settings": {"transition": "Curie", "functional": "r2SCAN"}}, "method": {"name": "the spins' linear response, for the crystal as relaxed in r²SCAN", "program": "dft"}, "notes": ["The remaining notes are on the crystal's structure and ground state.", "r²SCAN puts the magnetic metals Cr, Fe and Co too low in energy beside many of their compounds, so one that has been made can seem unstable, most of all where that element is among its competing phases."], "caution": "The crystal's structure or ground state is in some doubt; see the notes after the results.", "structure": {"cell": {"a": 4.025, "c": 29.563}, "sites": [["Ca", "3a", 0, 0, 0], ["La", "3a", 0, 0, 0.2185], ["La", "3a", 0, 0, 0.4515], ["Co", "3a", 0, 0, 0.8358]], "relaxed_in": "r²SCAN", "starting_structure": "a calculated one from the Alexandria database"}, "ground_state": {"method": "r²SCAN", "program": "dft", "energy_above_hull_meV_per_atom": 82, "magnetic_order": "ferromagnetic", "kind_of_order_is_decided_in_this_method": false}, "notes_on_the_results": {"notes": ["The calculation in r²SCAN gave no ordering temperature. The response couldn't be completed, as happens where a moment dies on the finer mesh or the state is unstable, so there are no values.", "The remaining notes are on the crystal's structure and ground state.", "The magnetic order is undecided, since a rougher run with opposed spins, which are slight within the atomic spheres, ended near or below parallel spins and wasn't followed up. DFT often gives a metal weak moments that the real one lacks, so this one's may not be real."]}, "run_times": {"this_calculation": ["r²SCAN single point (4 atoms, 121 k-points, spin-polarised, light settings): 22 s on 4 vCPUs (AMD EPYC).", "r²SCAN single point with exchange couplings, stopped by an error (4 atoms, 784 k-points, spin-polarised): 64 s on 16 vCPUs (AMD EPYC).", "Together these used 19 vCPU-minutes."]}}